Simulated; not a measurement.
{"formula": "CuAlSiSe4", "space_group": "I-4", "property": "Seebeck coefficient against doping and temperature", "of": {"carriers": "electrons"}, "method": {"name": "Boltzmann equation at a constant relaxation time, on HSE06's bands with spin–orbit coupling, as our own script fitted them to its levels and r²SCAN's", "program": "The DFT code and BoltzTraP2 26.3.1", "known_error": "In our only tests with gaps over 1 eV in r²SCAN, on three oxides and TiCoSb, whose gaps reach 2.2 eV, it fell short of all 14 measured coefficients, typically by a third."}, "notes": ["BoltzTraP2 interpolated the bands from 483 k-points that symmetry leaves distinct, and misses further points near the edges by about 1 meV.", "Each mass is that of one parabolic band with as many electrons and the same conductivity or Seebeck coefficient.", "The values without an axis are for grains of all orientations side by side.", "While one sign of carrier conducts, the coefficient depends on how the relaxation time changes with energy, and not on its length. The second set of values has scattering in proportion to the density of states, which in doped crystals missed measurements by more, nearly always falling short, and sometimes had the wrong sign.", "Doping only moves the Fermi level in the static crystal's bands, which is crude at 10²¹ per cm³. Phonon drag and polarons are left out, and whether the crystal can be so doped or so heated isn't calculated.", "The remaining notes are on the crystal's structure and ground state.", "r²SCAN puts Cu's and Ag's filled d levels too high, so such a compound's gap is typically 0.6 to 1.1 eV too narrow, and can close."], "caution": "Some of these results are doubtful; see the notes after them.", "values": {"net_doping_per_cm3": [1e+18, 1e+19, 1e+20, 1e+21], "seebeck_coefficient_microvolt_per_K": {"300 K": [-551, -353, -162, -51], "600 K": [-636, -438, -244, -100], "900 K": [-697, -499, -305, -140]}, "seebeck_coefficient_with_scattering_by_density_of_states_microvolt_per_K": {"300 K": [-522, -326, -141, -2], "600 K": [-589, -391, -194, -22], "900 K": [-629, -431, -234, -55]}, "seebeck_coefficient_by_axis_microvolt_per_K": {"a": {"300 K": [-559, -361, -169, -57], "600 K": [-646, -448, -254, -111], "900 K": [-712, -514, -319, -154]}, "c": {"300 K": [-542, -344, -153, -42], "600 K": [-622, -424, -230, -80], "900 K": [-676, -478, -282, -112]}}, "conductivity_over_relaxation_time_1e18_per_ohm_m_s": {"300 K": [0.038, 0.38, 3.8, 36], "600 K": [0.037, 0.37, 3.7, 34], "900 K": [0.035, 0.35, 3.4, 30]}, "conductivity_over_relaxation_time_by_axis_1e18_per_ohm_m_s": {"a": {"300 K": [0.03, 0.3, 3.1, 34], "600 K": [0.032, 0.32, 3.2, 32], "900 K": [0.031, 0.31, 3.1, 30]}, "c": {"300 K": [0.053, 0.53, 5.1, 42], "600 K": [0.048, 0.48, 4.7, 37], "900 K": [0.041, 0.41, 4.0, 31]}}, "fermi_level_above_the_conduction_band_bottom_eV": {"300 K": [-0.1, -0.04, 0.03, 0.23], "600 K": [-0.26, -0.14, 0.0, 0.21], "900 K": [-0.44, -0.26, -0.07, 0.17]}, "conductivity_mass_in_electron_masses": {"300 K": [0.75, 0.75, 0.74, 0.77], "600 K": [0.75, 0.75, 0.75, 0.84], "900 K": [0.81, 0.81, 0.82, 0.93]}, "seebeck_mass_in_electron_masses": {"300 K": [1.6, 1.6, 1.5, 1.7], "600 K": [1.5, 1.5, 1.5, 1.8], "900 K": [1.6, 1.6, 1.6, 1.8]}, "highest_power_factor_over_relaxation_time_1e10_W_per_m_K2_s": {"300 K": 9.9, "600 K": 33, "900 K": 59}, "doping_at_that_power_factor_per_cm3": {"300 K": 1e+20, "600 K": 1e+21, "900 K": 1e+21}, "seebeck_coefficient_at_that_power_factor_microvolt_per_K": {"300 K": -150, "600 K": -100, "900 K": -140}, "gap_of_these_bands_eV": 3.07}, "structure": {"cell": {"a": 5.627, "c": 10.281}, "sites": [["Cu", "2a", 0, 0, 0], ["Al", "2b", 0, 0, 0.5], ["Si", "2c", 0, 0.5, 0.25], ["Se", "8g", 0.2443, 0.2537, 0.367]], "relaxed_in": "r²SCAN", "starting_structure": "a calculated one, made by putting other elements into a structure from the Materials Project or the Crystallography Open Database and relaxing it with the learned potential PET-OMat"}, "ground_state": {"method": "r²SCAN", "program": "dft", "energy_above_hull_meV_per_atom": 9, "magnetic_order": "none"}, "notes_on_the_results": {"notes": ["The bands are r²SCAN's, corrected by a fit to HSE06's own levels at 62 k-points. Near the edges the fit misses a point that is left out of it by about 8 meV, on average.", "The bands have a gap of 3.07 eV, against a gap of 2.35 eV in r²SCAN with spin–orbit coupling.", "Within 0.3 eV of their bottom, the conduction bands have minima at a point near k = (0.1, 0.01, 1) (one valley, in one spin–orbit branch), at a point near k = (0, 0, 0.11) (2 valleys, 0.01 eV higher), at a point near k = (0.1, 0.01, 1) (one valley, in one spin–orbit branch, 0.01 eV higher), at Γ (one valley, 0.13 eV higher) and further off at other points. Here k is in the reciprocal axes of the conventional cell. Valleys with a barrier of under 15 meV between them count as one. Where the coupling parts the spins, a valley that is named for a point may lie beside it.", "The highest power factor is sought among the dopings of 10¹⁷ to 10²¹ per cm³ that give the coefficient the carriers' own sign, and leave the Fermi level within 0.5 eV of the gap. At 600 and 900 K it is still rising at one of those limits."]}, "run_times": {"this_property": ["r²SCAN+SOC single point with band energies, 7 runs (7 atoms, 4×4×4 k-mesh): from 11 s (bands at 20 k-points) to 49 s (bands at 105 k-points) on 16 vCPUs, summing to 2.6 min.", "r²SCAN+SOC single point with band energies (7 atoms, 4×4×4 k-mesh, bands at 6 k-points): 16 s on 4 vCPUs (AMD EPYC).", "Gaussian-process model of a hybrid's correction to the bands, 4 runs: 4 to 6 s each on 4 vCPUs (Intel Xeon), summing to 20 s.", "HSE06+SOC single point with band energies, 3 runs (7 atoms, 3×3×3 k-mesh, light settings): from 62 s (bands at 17 k-points) to 1.7 min (bands at 22 k-points) on 16 vCPUs (AMD EPYC), summing to 4.0 min.", "BoltzTraP2, band interpolation and Boltzmann transport (7 atoms, 16 bands, 483 irreducible k-points): 10 s on 4 vCPUs (Intel Xeon).", "BoltzTraP2, band interpolation and search for valleys (7 atoms, 16 bands, 483 irreducible k-points): 4 s on 4 vCPUs (Intel Xeon).", "Together these used 1.8 vCPU-hours."]}}